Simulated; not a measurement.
{"formula": "BaNi2Si2", "space_group": "Cmcm", "property": "plasma frequency and Fermi velocity", "method": {"name": "r²SCAN", "program": "The DFT code and BoltzTraP2 26.3.1", "known_error": "In our tests on 28 metals, its plasma frequencies missed the measured ones by 13% in the median and were mostly too high, most of all in the magnets Fe and FeSn, at 1.7 and 2.6 times the measured."}, "notes": ["BoltzTraP2 interpolated the bands from 471 irreducible k-points. The sums over the Fermi surface are at 300 K, without spin–orbit coupling. The plasma frequency is Drude's, unscreened. All electrons are taken to have one mean free path λ, which isn't calculated. Correlations that make electrons heavier are left out."], "structure": {"cell": {"a": 6.45, "b": 5.326, "c": 11.484}, "sites": [["Ba", "4c", 0, 0.2029, 0.25], ["Ni", "8e", 0.204, 0, 0], ["Si", "8f", 0, 0.3113, 0.565]], "relaxed_in": "r²SCAN", "starting_structure": "a measured one from the Crystallography Open Database"}, "values": {"plasma_frequency_eV": 3.22, "rms_fermi_velocity_1e5_m_per_s": 5.02, "resistivity_times_mean_free_path_1e-16_ohm_m2": 24.7, "lowest_plasma_frequency_eV": 2.88, "highest_plasma_frequency_eV": 3.4, "resistivity_times_mean_free_path_along_best_axis_1e-16_ohm_m2": 23.1, "resistivity_times_mean_free_path_along_worst_axis_1e-16_ohm_m2": 27.0}, "ground_state": {"method": "r²SCAN", "program": "dft", "energy_above_hull_meV_per_atom": 0, "magnetic_order": "none"}, "notes_on_the_results": {"notes": ["The plasma frequency is 3.40 eV along c, 3.34 along b and 2.88 along a, with a root mean square of 3.22.", "The resistivity times λ is 23.1 × 10⁻¹⁶ Ω m² along b, 24.4 along c and 27.0 along a, with a harmonic mean of 24.7."]}, "run_times": {"this_property": ["r²SCAN single point with band energies, 5 runs (10 atoms, 252 k-points): from 8 s (bands at 86 k-points) to 21 s (bands at 320 k-points) on 16 vCPUs, summing to 83 s.", "BoltzTraP2, band interpolation and Boltzmann transport, 3 runs (10 atoms, 6 bands): from 4 s (86 irreducible k-points) to 4 s (471 irreducible k-points) on 4 vCPUs (AMD EPYC), summing to 12 s.", "Together these used 23 vCPU-minutes."]}}